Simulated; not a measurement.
{"reaction": "La(NEt2)3 → La(NHEt)(NEt2)2 + C2H4", "what": "Loss of an alkene from NEt2 in tris(diethylamido)lanthanum, in the gas", "ligands": {"NEt2": "diethylamido", "NHEt": "ethylamido"}, "about": "Each species is calculated as one uncharged molecule in vacuum, in its lowest form found, whatever its form in a real solid, liquid or vapour. Molecules are chosen to fill series, and some have never been made.", "series": ["Loss of an alkene from NEt2 in M(NEt2)3, in the gas", "Loss of an alkene from X in LaX3, in the gas"], "method": {"program": "The DFT code, in Gaussian basis sets, with all electrons and scalar relativity (X2C).", "structures": "Shapes, conformers and spins were searched with the learned potential OrbMol-v2. The lowest few of each spin were then relaxed in PBE0-D3(BJ), which also gave the harmonic vibrations. That used x2c-TZVPPall on C and H, and the energies' basis on other atoms.", "energies": "Single points on those structures, each with a search for lower electronic states, in x2c-TZVPPall (quadruple zeta from K on) with added diffuse functions, and with no counterpoise correction. Open shells are unrestricted, and so is a singlet where that lowers it. Each species has the spin that is lowest in ωB97M-V, which is the main method. ωB97M(2) is a double hybrid.", "CCSD(T)": "On restricted Hartree–Fock orbitals, in x2c-TZVPPall, plus MP2's change on going to x2c-QZVPPall with added diffuse functions. Hf to Hg instead have cc-pwCVTZ-PP and cc-pwCVQZ-PP, with core potentials. The valence is correlated, with any shells just under it, and the rest is frozen. It isn't extrapolated to a complete basis.", "thermal_terms": "An ideal gas at 1 bar, of rigid rotors with PBE0-D3(BJ)'s unscaled harmonic vibrations. The entropy of modes under about 100 cm⁻¹ is damped by Grimme's formula. Only one conformer counts, so entropies and free energies of floppy molecules are rough. All the methods share these terms, and the spin–orbit shift.", "charges_and_bond_orders": "Intrinsic charges and spin populations come from the DFT code's own form of intrinsic atomic orbitals, and bond orders are Wiberg–Mayer indices in similar orbitals.", "spin_orbit_coupling": "Its shift is that of self-consistent two-component PBE0, in a triple-zeta basis with spin–orbit core potentials on heavy atoms. A light degenerate radical has its first-order lowering instead, and a free F, Cl or Br atom has its hydride's shift plus that lowering (an atom's from the DFT code's built-in PBE atom)."}, "check_against_measurements": "This kind of step is unchecked, as the check had no such case. On 16 measured enthalpies of reductive elimination (of H2, CH4, SiH4 or a halogen, mostly from groups 13 and 14), ωB97M-V is off by a mean of 11 kJ/mol (3.7%), and passes the marks that were set beforehand.", "check_of_the_search": "Of 139 random reactions that were searched again, with 2.5 times the effort and other random starts, 0 of 263 species and 2 of 32 saddles came out over 4 kJ/mol lower. The largest fall in a barrier was 41 kJ/mol (13%). The reaction enthalpies moved by a mean of 0.1 kJ/mol (0.04%). That leaves out 1 whose repeat hadn't ended.", "products_less_reactants": {"enthalpy_at_298_K_kJ_per_mol": {"ωB97M-V": 81.8, "PBE0-D3(BJ)": 95.2, "r²SCAN-D4": 86.4, "ωB97M(2)": 84.6, "CCSD(T)": 79.7}, "agreement": "The 5 values agree on its sign. They span 15 kJ/mol, or 19% of ωB97M-V's.", "its_parts_kJ_per_mol": {"ωB97M-V electronic energy": 92.1, "spin–orbit shift": 0.0, "PBE0-D3(BJ) zero-point energy": -14.1, "heating to 298 K": 3.9}, "PBE0-D3(BJ)_entropy_at_298_K_J_per_mol_K": 179, "ωB97M-V_Gibbs_energy_at_1_bar_kJ_per_mol": {"298 K": 29, "500 K": -8, "700 K": -45}, "D3(BJ)_dispersion's_part_of_PBE0's_value_kJ_per_mol": 19.2}, "barrier": {"path": "One step, in the reactant's spin, in which a hydrogen moves from the alkyl group's second carbon to the ligand's donor atom, whose bond to that group breaks. No other mechanism was searched, and one may be faster.", "no_result": "In 32 tries the learned potential OrbMol-v2 found no saddle point that joins these reactants and products. That doesn't show that there is none."}, "species": [{"species": "La(NEt2)3", "name": "tris(diethylamido)lanthanum", "formula": "C12H30LaN3", "spin": "singlet", "starts_relaxed": {"by the learned potential": 52, "by DFT, until clearly higher": 2}, "in_PBE0-D3(BJ)": {"bonds_to_the_centre": [{"ligand": "NEt2", "count": 2, "distances_Å": {"La–N": 2.306}, "bond_order": 0.9, "relaxed_force_constant_N_per_m": 162, "ligand's_intrinsic_charge_e": -0.35}, {"ligand": "NEt2", "count": 1, "distances_Å": {"La–N": 2.286}, "bond_order": 0.94, "relaxed_force_constant_N_per_m": 171, "ligand's_intrinsic_charge_e": -0.35}], "angles_degrees": {"N–La–N": [108, 113, 116]}, "centre's_charge_e": {"intrinsic": 1.05, "Bader": 2.0}, "dipole_moment_D": 3.09, "highest_filled_level_eV": -5.12, "orbital_gap_eV": 4.16, "zero_point_energy_kJ_per_mol": 1078.9, "entropy_at_298_K_J_per_mol_K": 685, "strongest_harmonic_infrared_bands_[cm⁻¹,km/mol]": [[881, 133], [1197, 193], [1209, 204], [2919, 913], [2927, 223]], "atoms_Å": "La 0.000 0.000 0.000; C 0.509 -0.182 3.110; C -0.803 0.588 3.072; N -1.318 0.744 1.739; C -2.564 1.459 1.751; C -3.059 1.784 0.355; H 0.387 -1.204 2.726; H 1.303 0.323 2.545; H 0.874 -0.284 4.132; H -1.527 0.065 3.723; H -0.639 1.570 3.555; H -2.459 2.405 2.312; H -3.347 0.891 2.287; H -4.011 2.317 0.391; H -2.345 2.419 -0.177; H -3.209 0.881 -0.243; C 1.044 3.322 0.815; C 2.169 2.661 0.043; N 1.848 1.320 -0.364; C 2.893 0.773 -1.189; C 2.666 -0.690 -1.543; H 0.779 2.753 1.710; H 0.142 3.405 0.200; H 1.325 4.329 1.128; H 2.405 3.285 -0.837; H 3.085 2.677 0.661; H 3.872 0.851 -0.684; H 3.004 1.343 -2.129; H 1.742 -0.847 -2.113; H 2.645 -1.319 -0.643; H 3.479 -1.071 -2.163; C -2.450 -1.995 -0.929; C -2.242 -1.106 -2.145; N -1.074 -0.281 -1.999; C -0.698 0.403 -3.211; C -1.653 1.509 -3.649; H -1.596 -2.667 -0.787; H -3.336 -2.621 -1.040; H -2.595 -1.410 -0.012; H -3.163 -0.517 -2.299; H -2.154 -1.749 -3.039; H -0.588 -0.315 -4.044; H 0.295 0.851 -3.066; H -1.291 2.002 -4.555; H -1.750 2.262 -2.864; H -2.650 1.117 -3.862"}}, {"species": "La(NHEt)(NEt2)2", "name": "bis(diethylamido)(ethylamido)lanthanum", "formula": "C10H26LaN3", "spin": "singlet", "starts_relaxed": {"by the learned potential": 88, "by DFT, until clearly higher": 2}, "in_PBE0-D3(BJ)": {"bonds_to_the_centre": [{"ligand": "NHEt", "count": 1, "distances_Å": {"La–N": 2.272}, "bond_order": 1.03, "relaxed_force_constant_N_per_m": 182, "ligand's_intrinsic_charge_e": -0.36}, {"ligand": "NEt2", "count": 2, "distances_Å": {"La–N": 2.308}, "bond_order": 0.86, "relaxed_force_constant_N_per_m": 158, "ligand's_intrinsic_charge_e": -0.37}], "angles_degrees": {"N–La–N": [110, 118, 119]}, "centre's_charge_e": {"intrinsic": 1.09, "Bader": 2.02}, "dipole_moment_D": 2.02, "highest_filled_level_eV": -5.14, "orbital_gap_eV": 4.19, "zero_point_energy_kJ_per_mol": 930.6, "entropy_at_298_K_J_per_mol_K": 645, "strongest_harmonic_infrared_bands_[cm⁻¹,km/mol]": [[1202, 281], [2909, 259], [2919, 293], [2931, 322], [3122, 125]], "atoms_Å": "La 0.000 0.000 0.000; C 1.657 -0.562 -3.920; C 0.330 -0.775 -3.206; N 0.000 0.266 -2.256; H 2.473 -0.501 -3.196; H 1.643 0.374 -4.485; H 1.874 -1.374 -4.620; H -0.460 -0.907 -3.961; H 0.382 -1.731 -2.667; H -0.112 1.149 -2.744; C -1.059 -3.122 0.133; C 0.392 -3.248 0.569; N 1.050 -1.976 0.565; C 2.413 -2.048 1.006; C 3.116 -0.713 0.826; H -1.626 -2.480 0.822; H -1.140 -2.716 -0.882; H -1.565 -4.088 0.128; H 0.896 -3.970 -0.099; H 0.413 -3.715 1.571; H 2.490 -2.354 2.067; H 2.971 -2.815 0.441; H 4.152 -0.753 1.165; H 2.629 0.088 1.396; H 3.132 -0.424 -0.232; C 0.106 0.348 3.278; C 0.544 1.708 2.760; N 0.359 1.845 1.339; C 0.610 3.195 0.913; C 0.392 3.380 -0.577; H 0.660 -0.477 2.817; H -0.963 0.189 3.095; H 0.261 0.271 4.355; H -0.028 2.483 3.299; H 1.598 1.875 3.050; H 1.642 3.505 1.158; H -0.041 3.903 1.456; H 0.577 4.412 -0.877; H 1.064 2.746 -1.165; H -0.638 3.138 -0.858"}}, {"species": "C2H4", "name": "ethylene", "formula": "C2H4", "smiles": "C=C", "spin": "singlet"}], "run_times": ["search over shapes, conformers and spins, with the learned potential OrbMol-v2, 3 runs (6 to 46 atoms): 14 to 1,045 s each on 4 vCPUs (AMD EPYC).", "PBE0-D3(BJ) relaxations and vibrations, in the DFT code, 2 runs (40 to 46 atoms): 1,273 to 1,358 s each on 16 vCPUs (AMD EPYC).", "single points in four functionals, with PBE0's charges and bond orders, in the DFT code, 2 runs (40 to 46 atoms): 472 to 562 s each on 16 vCPUs (AMD EPYC).", "PBE0-D3(BJ) relaxations and vibrations, in the DFT code (6 atoms): 10 s on 4 vCPUs (AMD EPYC).", "single points in four functionals, with PBE0's charges and bond orders, in the DFT code (6 atoms): 17 s on 4 vCPUs (AMD EPYC).", "PBE0 single points without and with spin–orbit coupling, in the DFT code, 2 runs (40 to 46 atoms): 51 to 73 s each on 16 vCPUs (AMD EPYC).", "CCSD(T) in a triple-zeta basis, and MP2 in a quadruple-zeta one, in the DFT code, 2 runs (40 to 46 atoms): 131 to 600 s each on one H200.", "PBE0 single points without and with spin–orbit coupling, in the DFT code (6 atoms): 3 s on 4 vCPUs (AMD EPYC).", "CCSD(T) in a triple-zeta basis, and MP2 in a quadruple-zeta one, in the DFT code (6 atoms): 5 s on 4 vCPUs (AMD EPYC).", "search for the saddle point, with the learned potential OrbMol-v2 (46 atoms): 2,281 s on 4 vCPUs (AMD EPYC)."]}